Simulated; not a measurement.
{"formula": "Rh4Sn3Te", "space_group": "Pm", "property": "relaxed structure and formation energy", "method": {"name": "r²SCAN", "program": "dft", "known_error": "On alloys and other crystals with few anions or none in our tests, it missed measured formation enthalpies by 0.05 eV per atom and volumes by 1.5% on average."}, "notes": ["A learned potential took the relaxation's first steps, and DFT finished it. No distortion of lower symmetry was looked for, except any that an order of spins or orbitals brings, so the crystal may be unstable against one.", "The values with spin–orbit coupling rest on a further run, with no atom moved. All the others leave it out.", "The hull is built from a list of measured and predicted phases of these elements, in the same method. Most of those were relaxed by a learned potential and then loosely by DFT, which in a few left the potential's cell as it was.", "In our tests the cohesive energies of 22 transition metals missed by 0.4 eV per atom on average, and a compound carries its elements' errors in proportion.", "The states at the Fermi level are averaged over about 0.1 eV.", "A label such as Rh1 counts that element's sites, in the structure's order.", "The formation energy is relative to fcc Rh, grey Sn and trigonal Te.", "Our list of phases has no other structure of this formula, so none was compared."], "structure": {"cell": {"a": 5.848, "b": 3.893, "c": 6.553, "beta": 90.07}, "sites": [["Rh", "1a", 0, 0, 0], ["Rh", "1a", 0.4934, 0, 0.0922], ["Rh", "1b", 0.0126, 0.5, 0.5849], ["Rh", "1b", 0.5066, 0.5, 0.495], ["Sn", "1a", 0.3086, 0, 0.7084], ["Sn", "1a", 0.7958, 0, 0.3883], ["Sn", "1b", 0.7023, 0.5, 0.8783], ["Te", "1b", 0.1999, 0.5, 0.21]], "relaxed_in": "r²SCAN", "before_relaxation": {"source": "a guess, made by putting other elements into another crystal's structure, and relaxing or resizing it with learned potentials", "space_group": "Pm", "cell": {"a": 5.881, "b": 3.914, "c": 6.487, "beta": 90.04}, "sites": [["Rh", "1a", 0, 0, 0], ["Rh", "1a", 0.4942, 0, 0.0968], ["Rh", "1b", 0.0152, 0.5, 0.589], ["Rh", "1b", 0.5101, 0.5, 0.494], ["Sn", "1a", 0.3097, 0, 0.7076], ["Sn", "1a", 0.7989, 0, 0.3923], ["Sn", "1b", 0.7036, 0.5, 0.8834], ["Te", "1b", 0.2026, 0.5, 0.2087]]}}, "values": {"formation_energy_eV_per_atom": -0.5, "energy_above_hull_meV_per_atom": 0, "cohesive_energy_eV_per_atom": 4.73, "band_gap_eV": 0.0, "states_at_fermi_level_per_eV_per_atom": 0.22, "unenhanced_sommerfeld_coefficient_mJ_per_K2_per_mol_of_atoms": 0.52, "density_g_per_cm3": 9.96, "volume_Å3_per_atom": 18.65, "magnetic_order": "none", "formation_energy_with_spin_orbit_eV_per_atom": -0.492, "band_gap_with_spin_orbit_eV": 0.0, "states_at_fermi_level_with_spin_orbit_per_eV_per_atom": 0.22, "dimensions_of_bonding": 3, "is_polar": true, "nearest_neighbours_Å": {"Rh–Te": 2.59, "Rh–Sn": 2.62}, "neighbours": {"Rh1": "4 Sn (1 at 2.63, 2 at 2.73 and 1 at 2.81 Å), 2 Te at 2.65 Å and 4 Rh (1 at 2.95, 1 at 3.02 and 2 at 3.35 Å)", "Rh2": "4 Sn (1 at 2.62, 2 at 2.69 and 1 at 2.74 Å), 2 Te at 2.71 Å and 4 Rh (1 at 2.95, 1 at 3.02 and 2 at 3.28 Å)", "Rh3 and Rh4": "5 Sn at 2.65 to 2.76 Å, 1 Te at 2.59 to 2.69 Å and 4 Rh at 2.95 to 3.35 Å", "Sn1 and Sn3": "6 Rh at 2.63 to 2.76 Å and 2 Sn at 3.21 Å", "Sn2": "6 Rh at 2.62 to 2.81 Å and 2 Te at 3.28 Å", "Te": "6 Rh at 2.59 to 2.71 Å and 2 Sn at 3.28 Å"}, "lowest_mixture_of_other_formulas": [{"formula": "RhSn", "space_group": "Pnma", "share_of_atoms": 0.75, "formation_energy_eV_per_atom": -0.488, "structure_is_by_analogy": true}, {"formula": "RhTe", "space_group": "P2_1/c", "share_of_atoms": 0.25, "formation_energy_eV_per_atom": -0.397, "structure_is_by_analogy": true}], "energy_above_that_mixture_meV_per_atom": -35}, "notes_on_the_results": {"notes": ["The RhSn in the mixture lies 27 meV per atom below a measured form, which is in space group P2_13 (COD 1538742).", "The relaxed crystal is itself among the listed phases, one built by analogy with a form of Rh₄Sn₃Sb.", "No lower state came from starting with parallel spins."]}, "run_times": {"relaxation_and_ground_state": ["The learned potential PET-MAD, first guess at the structure, which DFT may not use (8 atoms): 14 s on 4 vCPUs (AMD EPYC).", "r²SCAN single point, 4 runs (8 atoms): from 13 s (216 k-points, light settings) to 1.8 min (216 k-points, spin-polarised, light settings) on 4 vCPUs (AMD EPYC), summing to 3.2 min.", "r²SCAN single point (8 atoms, 600 k-points): 12 s on 16 vCPUs (AMD EPYC).", "r²SCAN relaxation (8 atoms, 240 k-points, 8 steps): 45 s on 16 vCPUs (AMD EPYC).", "r²SCAN single point with band energies (8 atoms, 288 k-points, bands at 400 k-points): 31 s on 16 vCPUs (AMD EPYC).", "r²SCAN single point with density of states (8 atoms, 128 k-points, 1,024-point k-mesh for the density of states): 12 s on 16 vCPUs (AMD EPYC).", "r²SCAN+SOC single point with density of states (8 atoms, 128 k-points, 1,024-point k-mesh for the density of states): 1.7 min on 16 vCPUs (AMD EPYC).", "Together these used 67 vCPU-minutes."]}}